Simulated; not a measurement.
{"formula": "ZnTa2O6", "space_group": "C2/m", "property": "elastic stiffness", "method": {"name": "r²SCAN, from the stresses under strains of about 1% with the atoms relaxed, at 0 K", "program": "dft", "known_error": "In our tests of r²SCAN on semiconductors and insulators without moments, the bulk modulus was typically 6% from the measured one (167 crystals), and the shear modulus 4%, mostly too high (57)."}, "notes": ["The constants are the independent ones, in Voigt's notation, with x along a and y in the plane of a and b.", "The first three moduli are a polycrystal's, as Hill's means of Reuss's and Voigt's bounds, and they give the sound speeds and the Debye temperature. The hydrostatic bulk modulus is a single crystal's, in the limit of zero pressure. The minimum conductivity is Cahill's estimate of what vibrations alone would carry in the same solid fully disordered, at high temperature, and isn't the crystal's.", "An elastically stable crystal can still have unstable vibrations.", "The values leave out spin–orbit coupling.", "The remaining notes are on the crystal's structure and ground state.", "In a wide-gap oxide of Ti, V, Nb, Ta, Mo or W, the gap in r²SCAN is typically 0 to 15% below the measured edge of absorption, by our tests."], "values": {"bulk_modulus_GPa": 130, "shear_modulus_GPa": 51.6, "young_modulus_GPa": 137, "poisson_ratio": 0.32, "elastically_stable": true, "elastic_constants_GPa": {"C11": 220, "C12": 85.0, "C13": 91.9, "C22": 291, "C23": 73.0, "C33": 179, "C44": 32.9, "C55": 70.0, "C66": 36.7, "C15": 7.9, "C25": -22.1, "C35": -3.6, "C46": -10.4}, "density_g_per_cm3": 7.9, "hydrostatic_bulk_modulus_GPa": 128, "bulk_modulus_bounds_GPa": [128, 132], "shear_modulus_bounds_GPa": [46.1, 57.2], "universal_anisotropy_index": 1.2, "bulk_over_shear_modulus": 2.52, "young_moduli_along_x_y_z_GPa": [162, 240, 135], "linear_compressibilities_along_x_y_z_per_TPa": [2.26, 1.9, 3.67], "longitudinal_sound_speed_km_per_s": 5.02, "transverse_sound_speed_km_per_s": 2.56, "mean_sound_speed_km_per_s": 2.86, "debye_temperature_K": 370, "minimum_lattice_thermal_conductivity_W_per_m_K": 1.1}, "structure": {"cell": {"a": 9.814, "b": 3.78, "c": 6.5, "beta": 114.23}, "sites": [["Zn", "2a", 0, 0, 0], ["Ta", "4i", 0.1822, 0, 0.6461], ["O", "4i", 0.012, 0, 0.7088], ["O", "4i", 0.3035, 0, 0.431], ["O", "4i", 0.3444, 0, 0.9103]], "relaxed_in": "r²SCAN", "starting_structure": "a guess, made by putting other elements into a known structure and scaling its cell"}, "ground_state": {"method": "r²SCAN", "program": "dft", "energy_above_hull_meV_per_atom": 78, "magnetic_order": "none"}, "notes_on_the_results": {"notes": ["The remaining notes are on the crystal's structure and ground state.", "The crystal lies 78 meV per atom above another structure of this formula, a measured one (COD 2002311) in space group Pbcn."]}, "run_times": {"this_property": ["r²SCAN relaxation in a fixed cell for the elastic constants, 9 runs (9 atoms, 200 k-points): from 5 s (1 step) to 17 s (6 steps) on 16 vCPUs (AMD EPYC), summing to 1.7 min."]}}